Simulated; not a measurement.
{"material": "amorphous SiO₂/largely crystalline HfO₂ with an oxide layer of 50% B and 50% Pa, at 3.6×10¹⁴ cations/cm²", "family": "thinner and thicker dipole layers between amorphous silica and largely crystalline hafnia", "design": {"dopant": "Pa", "codopant": "B", "share": 50, "cations": 4}, "added_cations_1e14_per_cm2": {"B": 1.81, "Pa": 1.81}, "method": "Learned potentials made this structure. NEP89 quenched the two films, and PET-MAD relaxed them, and then, with every mass set to 25 u, melted the middle of the stack at 5000 K, held it at 3200 K for 4.5 ps, cooled it to 1400 K in 9 ps and then to 100 K, and relaxed it. r²SCAN at 500 eV (PAW, Γ point, dipole correction) then relaxed it for up to 12 steps, towards 0.12 eV/Å. Atoms tagged 0 stayed where the potentials put them, and those tagged 2 moved as one body. The undoped stacks' and crystalline oxides' values were calculated beforehand in the DFT code, with the same PAW files. A threshold shift is the vacuum step of a blank, which is the same stack with a layer of HfO₂, less this stack's. The blank's layer has as many cations as this one. What HSE06 adds to the blank is taken from a blank with eight. No cell was tested for whether bonds still join the silica to the hafnia.", "check_against_measurements": "At this dose the method failed its check. With La, Al and Y, mean shifts from the blank were 0.165 V off, where predicting no shift gives 0.166, though the three came out in the measured order. From the stack with no layer, which wasn't the check's zero, they were 0.05 V off. The measured values were interpolated or scaled from other doses, and the other elements and quantities are unchecked at this one. No measured shift was compared for B. No measured shift was compared for Pa.", "limits": "There is no silicon channel, gate metal or fixed charge, and the layer was put at the interface by hand. The potentials have no explicit long-range electrostatics. PET-MAD's energies favour large dipoles more than r²SCAN's do, so it probably exaggerates differences between layers. The slab's free faces can set its gap. The melt's height is fixed by an assumed volume for each oxide, which the added thickness mostly repeats.", "note": "This is one small glass. Its step scatters from glass to glass by 0.6 to 1.2 V, depending on the layer, so only the mean of many is a prediction. A state's shares are as the DFT code divides it among the atoms, and another division would give other shares.", "zero_of_the_shifts": "The blank only adds HfO₂ to HfO₂, which should shift nothing, yet its vacuum step lies 0.21 ± 0.05 V from that of the stack with no layer, for an unknown cause. So the zero of these shifts is unsure by about that much, and those from the blank were mostly more negative than the measured ones.", "threshold_shift_of_all_cells_V": {"mean": -0.231, "standard_error": 0.065, "cells": 126, "mean_from_the_stack_with_no_layer": -0.014}, "r2SCAN": {"vacuum_step_hafnia_less_silica_eV": -1.005, "slab_gap_eV": 2.588, "highest_filled_state_shares": {"Si": 0.0, "O": 0.95, "Hf": 0.05, "Pa": 0.0, "B": 0.0}, "lowest_empty_state_shares": {"Si": 0.0, "O": 0.09, "Hf": 0.0, "Pa": 0.9, "B": 0.0}, "threshold_shift_V": -0.527, "largest_force_left_eV_per_angstrom": 0.116, "dopants": {"B": {"effective_coordination_number": 2.98, "oxygen_bond_angstrom": 1.369, "share_of_its_oxygens_on_Si": 0.5, "share_of_its_oxygens_on_Hf": 0.5}, "Pa": {"effective_coordination_number": 5.37, "oxygen_bond_angstrom": 2.191, "share_of_its_oxygens_on_Si": 0.5, "share_of_its_oxygens_on_Hf": 0.58}}, "Si_O_Si_bridges": 40, "oxygens_on_one_Si": 16, "O_O_bonds": 0}, "structure_from_the_learned_potentials": {"cell_angstrom": [10.5, 10.5, 28.0], "elements": "Si O O Si O O O O O O O O O O Si O O O O Si O Si O Si O O O Si O O Si O Si Si O O O O O Si O O Si Si Si Si Si O O O O O O Si Si O O O Si Si Si Si O O O O O O Si Si O O O O Hf O O Hf Hf O O Hf O O O O O Hf Hf O O Hf Hf O O Hf O O O O O Hf O O O Hf Hf Hf O O Hf O O O Hf O O O O O O O O Hf O Hf Hf Hf Hf O O O O O O O O Hf Hf Hf Hf O O O Pa O B O B O O O O O Pa O", "tags": "100111110011010010000000101011011001100100010100000110010011110011111001221221222221111112221121211121212221121212221122112211212111221212221111111111111111", "positions_angstrom": [[5.981, 5.778, 9.863], [6.033, 1.217, 6.369], [3.886, 8.082, 8.685], [3.758, 5.889, 11.797], [0.329, 2.657, 11.045], [0.213, 6.731, 11.788], [9.708, 0.443, 10.15], [7.529, 5.626, 10.336], [4.447, 2.524, 8.096], [1.002, 2.716, 5.332], [0.787, 4.827, 16.992], [8.116, 2.438, 11.718], [8.086, 0.843, 8.055], [1.424, 7.752, 9.776], [3.244, 1.565, 8.625], [6.092, 9.52, 7.901], [2.438, 5.58, 10.908], [9.304, 9.105, 8.104], [6.905, 5.936, 6.098], [1.547, 9.244, 5.936], [5.449, 5.414, 8.348], [9.769, 4.477, 8.565], [0.288, 3.91, 7.465], [2.596, 6.413, 6.059], [9.534, 0.755, 12.937], [10.462, 9.365, 5.657], [7.842, 9.209, 10.087], [6.982, 0.121, 7.071], [5.964, 7.403, 10.125], [4.974, 5.16, 10.987], [2.14, 1.703, 5.947], [8.841, 2.937, 14.31], [5.377, 8.306, 11.381], [4.805, 9.402, 8.872], [7.857, 9.764, 6.003], [8.989, 3.428, 9.476], [7.051, 1.212, 13.892], [8.753, 5.523, 7.875], [1.642, 5.239, 5.461], [1.715, 1.884, 11.311], [5.622, 3.816, 6.196], [9.032, 7.354, 6.04], [8.516, 5.862, 6.311], [10.195, 10.498, 11.657], [4.952, 2.414, 6.545], [9.333, 3.306, 11.06], [9.152, 8.893, 6.468], [4.192, 6.049, 6.04], [2.104, 0.169, 5.395], [2.278, 7.878, 5.354], [9.487, 4.816, 5.45], [2.771, 1.95, 10.103], [3.94, 0.31, 15.227], [5.515, 5.344, 6.712], [2.284, 7.912, 8.436], [5.046, 9.634, 10.501], [2.138, 6.531, 7.614], [2.01, 1.713, 7.583], [8.699, 10.213, 9.136], [2.58, 1.044, 15.606], [1.078, 6.334, 10.506], [8.367, 1.851, 13.203], [3.814, 0.082, 8.463], [1.738, 9.137, 7.54], [0.167, 5.419, 9.553], [1.289, 0.338, 11.642], [6.53, 8.326, 12.543], [1.47, 1.595, 14.531], [7.174, 0.733, 15.439], [0.465, 4.179, 5.874], [3.65, 2.209, 5.598], [4.057, 7.507, 11.884], [7.271, 10.05, 22.601], [2.023, 3.039, 22.619], [7.548, 8.219, 18.618], [2.024, 10.044, 22.607], [4.467, 6.536, 22.668], [2.143, 8.152, 18.49], [5.896, 3.04, 21.127], [9.711, 3.043, 22.665], [7.271, 3.047, 22.595], [0.651, 10.045, 21.135], [9.712, 6.546, 22.659], [3.555, 5.401, 13.311], [8.482, 3.756, 17.399], [1.215, 10.02, 18.977], [3.371, 3.287, 18.775], [4.826, 2.704, 17.564], [7.144, 4.771, 18.479], [2.023, 6.546, 22.617], [4.467, 3.034, 22.663], [0.653, 3.046, 21.144], [1.986, 4.731, 18.625], [0.862, 3.064, 19.092], [10.036, 4.794, 20.849], [4.929, 10.05, 16.891], [2.06, 8.292, 20.655], [4.015, 0.8, 18.146], [6.149, 9.562, 18.47], [8.546, 6.868, 13.325], [7.308, 8.294, 20.65], [10.128, 6.558, 16.931], [10.034, 8.296, 20.843], [9.487, 5.46, 15.357], [2.062, 4.797, 20.662], [8.566, 8.295, 22.232], [3.315, 1.287, 22.24], [10.18, 9.998, 16.912], [3.282, 6.3, 18.459], [7.309, 4.802, 20.646], [1.969, 1.429, 18.433], [4.466, 10.037, 22.665], [0.804, 6.569, 18.981], [9.712, 10.045, 22.658], [8.562, 1.294, 22.229], [7.306, 1.295, 20.643], [8.72, 0.649, 15.904], [6.097, 6.57, 18.912], [10.035, 1.298, 20.845], [4.78, 1.288, 20.844], [2.367, 2.622, 12.599], [9.072, 8.282, 15.85], [4.785, 4.791, 20.852], [3.315, 8.286, 22.241], [5.56, 4.604, 17.097], [4.709, 6.486, 17.012], [8.563, 4.794, 22.232], [10.331, 5.58, 13.502], [5.897, 10.04, 21.133], [3.833, 8.436, 17.302], [8.549, 6.424, 18.125], [9.077, 9.408, 18.384], [2.059, 1.299, 20.655], [4.783, 8.288, 20.85], [2.857, 2.394, 16.518], [7.273, 6.546, 22.611], [6.392, 7.175, 16.08], [0.654, 6.545, 21.14], [5.902, 6.541, 21.138], [3.318, 4.788, 22.245], [7.485, 7.99, 14.716], [1.547, 6.378, 14.212], [6.15, 1.461, 16.483], [6.14, 3.081, 19.036], [9.964, 3.175, 16.101], [0.087, 1.536, 17.331], [1.585, 2.724, 13.721], [9.453, 4.573, 12.022], [2.832, 5.977, 14.362], [6.552, 9.707, 15.435], [0.864, 3.801, 14.086], [1.781, 0.036, 16.596], [0.847, 8.171, 16.968], [3.508, 6.1, 15.544], [8.439, 7.452, 11.214], [9.724, 8.982, 11.888]]}, "structure_after_r2SCAN": {"cell_angstrom": [10.5, 10.5, 28.0], "elements": "Si O O Si O O O O O O O O O O Si O O O O Si O Si O Si O O O Si O O Si O Si Si O O O O O Si O O Si Si Si Si Si O O O O O O Si Si O O O Si Si Si Si O O O O O O Si Si O O O O Hf O O Hf Hf O O Hf O O O O O Hf Hf O O Hf Hf O O Hf O O O O O Hf O O O Hf Hf Hf O O Hf O O O Hf O O O O O O O O Hf O Hf Hf Hf Hf O O O O O O O O Hf Hf Hf Hf O O O Pa O B O B O O O O O Pa O", "tags": "100111110011010010000000101011011001100100010100000110010011110011111001221221222221111112221121211121212221121212221122112211212111221212221111111111111111", "positions_angstrom": [[5.987, 5.75, 9.853], [6.033, 1.217, 6.369], [3.886, 8.082, 8.685], [3.753, 5.836, 11.78], [0.328, 2.568, 10.949], [0.093, 6.645, 11.753], [9.722, 0.387, 10.131], [7.53, 5.597, 10.326], [4.447, 2.524, 8.096], [1.002, 2.716, 5.332], [0.634, 4.471, 16.886], [8.068, 2.288, 11.611], [8.086, 0.843, 8.055], [1.433, 7.728, 9.79], [3.244, 1.565, 8.625], [6.092, 9.52, 7.901], [2.385, 5.546, 10.972], [9.304, 9.105, 8.104], [6.905, 5.936, 6.098], [1.547, 9.244, 5.936], [5.449, 5.414, 8.348], [9.769, 4.477, 8.565], [0.288, 3.91, 7.465], [2.596, 6.413, 6.059], [9.577, 0.745, 12.88], [10.462, 9.365, 5.657], [7.841, 9.182, 10.085], [6.982, 0.121, 7.071], [5.963, 7.374, 10.117], [4.951, 5.126, 10.941], [2.14, 1.703, 5.947], [8.611, 2.761, 14.285], [5.344, 8.266, 11.361], [4.805, 9.402, 8.872], [7.857, 9.764, 6.003], [8.971, 3.394, 9.426], [7.007, 0.885, 13.715], [8.753, 5.523, 7.875], [1.642, 5.239, 5.461], [1.708, 1.811, 11.278], [5.622, 3.816, 6.196], [9.032, 7.354, 6.04], [8.516, 5.862, 6.311], [10.216, 10.43, 11.629], [4.952, 2.414, 6.545], [9.309, 3.166, 10.994], [9.152, 8.893, 6.468], [4.192, 6.049, 6.04], [2.104, 0.169, 5.395], [2.278, 7.878, 5.354], [9.487, 4.816, 5.45], [2.8, 1.94, 10.113], [3.804, -0.059, 15.081], [5.515, 5.344, 6.712], [2.284, 7.912, 8.436], [5.039, 9.608, 10.503], [2.138, 6.531, 7.614], [2.01, 1.713, 7.583], [8.684, 10.197, 9.128], [2.456, 0.701, 15.467], [1.051, 6.314, 10.515], [8.275, 1.699, 13.109], [3.814, 0.082, 8.463], [1.738, 9.137, 7.54], [0.176, 5.398, 9.538], [1.311, 0.251, 11.581], [6.523, 8.224, 12.503], [1.345, 1.305, 14.421], [7.084, 0.449, 15.288], [0.465, 4.179, 5.874], [3.65, 2.209, 5.598], [4.035, 7.456, 11.861], [7.131, 9.676, 22.476], [1.883, 2.665, 22.494], [7.401, 7.883, 18.487], [1.883, 9.67, 22.482], [4.326, 6.162, 22.543], [2.012, 7.799, 18.381], [5.755, 2.665, 21.002], [9.57, 2.669, 22.54], [7.13, 2.672, 22.47], [0.51, 9.67, 21.01], [9.572, 6.172, 22.534], [3.665, 5.3, 13.286], [8.38, 3.444, 17.281], [1.073, 9.666, 18.827], [3.246, 2.929, 18.627], [4.719, 2.372, 17.418], [7.023, 4.41, 18.376], [1.882, 6.172, 22.492], [4.326, 2.66, 22.538], [0.512, 2.671, 21.019], [1.865, 4.366, 18.508], [0.741, 2.713, 18.963], [9.895, 4.42, 20.724], [4.808, 9.693, 16.747], [1.919, 7.918, 20.53], [3.916, 0.461, 17.978], [6.004, 9.222, 18.344], [8.482, 6.72, 13.264], [7.167, 7.919, 20.525], [9.998, 6.223, 16.906], [9.894, 7.921, 20.718], [9.37, 5.233, 15.273], [1.922, 4.422, 20.537], [8.425, 7.92, 22.107], [3.175, 0.912, 22.115], [10.067, 9.674, 16.869], [3.149, 5.961, 18.417], [7.169, 4.428, 20.521], [1.867, 1.082, 18.307], [4.326, 9.662, 22.54], [0.66, 6.206, 18.853], [9.572, 9.67, 22.533], [8.422, 0.92, 22.104], [7.166, 0.921, 20.518], [8.622, 0.392, 15.797], [5.948, 6.206, 18.816], [9.894, 0.923, 20.72], [4.639, 0.913, 20.719], [2.294, 2.514, 12.616], [8.92, 8.002, 15.842], [4.644, 4.416, 20.727], [3.174, 7.912, 22.116], [5.466, 4.273, 16.986], [4.591, 6.149, 17.009], [8.422, 4.42, 22.107], [10.253, 5.4, 13.464], [5.756, 9.666, 21.008], [3.69, 8.104, 17.208], [8.397, 6.077, 18.06], [8.926, 9.089, 18.324], [1.919, 0.925, 20.53], [4.642, 7.914, 20.725], [2.746, 2.053, 16.371], [7.132, 6.171, 22.486], [6.261, 6.955, 16.133], [0.513, 6.171, 21.015], [5.761, 6.166, 21.013], [3.178, 4.413, 22.12], [7.367, 7.692, 14.717], [1.533, 6.068, 14.082], [6.023, 1.164, 16.295], [6.015, 2.713, 18.901], [9.85, 2.836, 16.014], [-0.012, 1.198, 17.231], [1.458, 2.49, 13.702], [9.422, 4.39, 12.002], [2.814, 5.697, 14.32], [6.47, 9.423, 15.306], [0.677, 3.52, 14.093], [1.66, -0.305, 16.457], [0.715, 7.829, 16.865], [3.369, 5.7, 15.562], [8.386, 7.442, 11.239], [9.721, 8.931, 11.902]]}, "run_times": ["melt and quench of 2 cells with the learned potential PET-MAD, 64 runs (156 atoms): 2,902 to 4,770 s each on 4 vCPUs (AMD EPYC).", "r²SCAN relaxation, 127 runs (156 atoms): 248 to 3,036 s each on 16 vCPUs (AMD EPYC, Intel Xeon).", "HSE06 single point, 4 runs (156 atoms): 382 to 562 s each on 16 vCPUs (AMD EPYC)."]}